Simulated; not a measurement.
{"formula": "HfTiS4", "space_group": "C2/m", "property": "one free layer's structure and bands, and the energy to peel it off the crystal", "method": {"name": "r²SCAN+rVV10, with HSE06 for the gap that is marked so", "program": "dft", "known_error": "In our tests its exfoliation energies lay within the wide scatter of measurements for three crystals and 35% under the one measurement for a fourth, the gaps of 11 monolayers were on average a fifth narrower than tunnelling spectra give on a substrate (which itself narrows them), and the ionisation energies of three dichalcogenides were within 0.15 eV of the usual values on a substrate, so that with the narrow gaps their affinities came out 0.4 to 0.6 eV too large, while wide-gap BN's ionisation energy was 1.5 eV too small. Those tests were all without HSE06."}, "notes": ["The layer's other figures leave out spin–orbit coupling.", "The shortest contact between the crystal's layers is S–S.", "The layer was relaxed with about 14 Å of vacuum between its images, keeping its symmetry, and wasn't tested for distortions or unstable vibrations. Its cell is converged to about 0.3% by its stress, with any steps made between relaxations in fixed cells.", "The space group and the ground state are the bulk crystal's, as are the sizes of the errors in the later notes, though their warnings about the method hold for the layer too."], "caution": "Some of these results are doubtful; see the notes after them.", "structure": {"free_layer": {"layer_group_in_its_standard_setting": "p2/m11", "cell": {"a": 3.528, "b": 6.107, "gamma": 90.0}, "columns": ["element", "x", "y", "height_Å"], "atoms": [["Hf", 0.0, 0.0, 0.0], ["Ti", 0.5, 0.5, 0.0], ["S", 0.5, 0.8227, -1.44], ["S", 0.0, 0.3438, -1.402], ["S", 0.0, 0.6562, 1.402], ["S", 0.5, 0.1773, 1.44]], "relaxed_in": "r²SCAN+rVV10"}, "bulk_crystal": {"cell": {"a": 13.117, "b": 3.528, "c": 6.107, "beta": 117.63}, "sites": [["Hf", "2a", 0, 0, 0], ["Ti", "2d", 0, 0.5, 0.5], ["S", "4i", 0.1209, 0, 0.7768], ["S", "4i", 0.3764, 0, 0.6996]], "relaxed_in": "r²SCAN+rVV10", "starting_structure": "a calculated one from the Alexandria database"}}, "values": {"exfoliation_energy_meV_per_Å2": 19.5, "exfoliation_energy_meV_per_atom": 70, "layer_band_gap_eV": 0.7, "layer_gap_is_direct": true, "layer_valence_top_at": "Γ", "layer_conduction_bottom_at": "Γ", "layer_band_gap_hse06_eV": 1.27, "layer_band_gap_with_spin_orbit_eV": 0.65, "layer_ionisation_energy_eV": 6.41, "layer_electron_affinity_eV": 5.7, "layer_magnetic_order": "none", "layer_thickness_between_outermost_nuclei_Å": 2.88, "layer_strain_when_freed_percent": 0.0, "layer_spacing_in_the_crystal_Å": 5.81, "shortest_contact_between_layers_Å": 3.54}, "ground_state": {"method": "r²SCAN+rVV10", "program": "dft", "energy_above_hull_meV_per_atom": 18, "magnetic_order": "none"}, "notes_on_the_results": {"notes": ["Where the edges lie is less sure than the gap, since other valleys may come close.", "In HSE06, by the DFT code, at the same positions and without spin–orbit coupling, the layer's gap is 1.27 eV, direct or nearly so. The crystal's gap in HSE06 is 1.14 eV.", "In the DFT code's r²SCAN+rVV10, the layer's gap is 0.65 eV with spin–orbit coupling and 0.70 eV without.", "The remaining notes are on the crystal's structure and ground state.", "At its size, the gap in r²SCAN+rVV10 is typically 20 to 40% too narrow, by our tests, and can be under half the real one."]}, "run_times": {"this_property": ["r²SCAN+rVV10 single point, 11 runs (6 atoms): from 9 s (45 k-points, cell with vacuum) to 21 s (315 k-points) on 4 vCPUs (AMD EPYC), summing to 3.1 min.", "r²SCAN+rVV10 single point (6 atoms, 315 k-points): 7 s on 16 vCPUs (AMD EPYC).", "r²SCAN+rVV10 relaxation in a fixed cell, 3 runs (6 atoms, 45 k-points, cell with vacuum, 4 steps): 6 to 8 s each on 16 vCPUs (AMD EPYC), summing to 22 s.", "r²SCAN+rVV10 single point with band energies, 2 runs (6 atoms, 45 k-points, bands at 114 k-points, cell with vacuum): 12 to 14 s each on 16 vCPUs (AMD EPYC).", "r²SCAN+rVV10 single point with band energies, 4 runs (6 atoms, 45 k-points, cell with vacuum): from 9 s to 13 s (both of those: bands at 30 k-points) on 4 vCPUs (AMD EPYC), summing to 43 s.", "HSE06 single point with band energies (6 atoms, 70 k-points, bands at 3 k-points): 23 s on 32 vCPUs (AMD EPYC).", "HSE06 single point with band energies (6 atoms, 135 k-points, bands at 6 k-points): 25 s on 16 vCPUs (AMD EPYC).", "r²SCAN+rVV10+SOC single point with band energies (6 atoms, 30 k-points, bands at 13 k-points): 14 s on 16 vCPUs (AMD EPYC).", "Together these used 53 vCPU-minutes."]}}